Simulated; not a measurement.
{"formula": "Ba2Mg(BO3)2", "space_group": "R-3m", "property": "electric field gradients and quadrupole couplings", "method": {"name": "r²SCAN", "program": "dft", "known_error": "In our tests on 74 crystals, 83 quadrupole couplings of various elements lay typically 10% from the measured ones, and within 25% four times in five, though small ones can be far off."}, "notes": ["The gradients are for atoms at rest. Vzz is the tensor's principal value of largest size. A coupling is the size of eQVzz/h, for the isotope's tabulated quadrupole moment Q (Stone, IAEA, INDC(NDS)-0833, 2021).", "The remaining notes are on the crystal's structure and ground state.", "The gap in r²SCAN is typically 20 to 30% too narrow, by our tests."], "structure": {"cell": {"a": 5.352, "c": 16.565}, "sites": [["Ba", "6c", 0, 0, 0.2238], ["Mg", "3a", 0, 0, 0], ["B", "6c", 0, 0, 0.4101], ["O", "18h", 0.1495, 0.8505, 0.5908]], "relaxed_in": "r²SCAN", "starting_structure": "a measured one from the Crystallography Open Database"}, "values": {"sites": {"Ba": {"Vzz_1e21_V_per_m2": 18.4, "asymmetry": 0.0, "isotope": "137Ba", "quadrupole_coupling_size_MHz": 105, "highest_NQR_line_MHz": 52.4}, "Mg": {"Vzz_1e21_V_per_m2": 0.24, "asymmetry": 0.0, "isotope": "25Mg", "quadrupole_coupling_size_MHz": 1.16, "highest_NQR_line_MHz": 0.349}, "B": {"Vzz_1e21_V_per_m2": 2.65, "asymmetry": 0.0, "Vzz_axis": "along c", "isotope": "11B", "quadrupole_coupling_size_MHz": 2.6, "highest_NQR_line_MHz": 1.3}, "O": {"Vzz_1e21_V_per_m2": -6.61, "asymmetry": 0.67, "isotope": "17O", "quadrupole_coupling_size_MHz": 4.09, "highest_NQR_line_MHz": 1.14}}}, "ground_state": {"method": "r²SCAN", "program": "dft", "energy_above_hull_meV_per_atom": 0, "magnetic_order": "none"}, "notes_on_the_results": {"notes": ["By Löwdin's projections, B's p orbital along the axis of Vzz holds 0.56 electrons, and the two across it 0.65 each on average. These counts move charge from anions to cations, so they compare only between sites with like neighbours, and to about 0.03 electron. So small an imbalance says little about the gradient."]}, "run_times": {"this_property": ["r²SCAN single point with electric field gradients (11 atoms, 320 k-points): 7 s on 4 vCPUs (AMD EPYC).", "r²SCAN single point (11 atoms, 320 k-points): 7 s on 4 vCPUs (AMD EPYC).", "Together these used 56 vCPU-seconds."]}}